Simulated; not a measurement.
{"formula": "AgPtO2", "space_group": "P2/m", "property": "point defect", "of": {"defect": "N on O's site", "site": ["O", "2m", 0.2666, 0, 0.3667]}, "method": {"name": "r²SCAN supercell at one k-point, searched from several starting structures in PBEsol, corrected for its size, and set against HSE06's band edges", "program": "VASP 6.6.1, with our DFT code for the band edges and the permittivity, and pydefect 0.10.1 for the correction", "known_error": "Twenty-four acceptors' levels were 0.26 eV from measured ones on average, and mostly too deep; formation energies were 0.5 eV off for Schottky and Frenkel pairs, nearly all in halides, and a like calculation of neutral oxygen vacancies was 0.8 eV off."}, "notes": ["Charges from +1 to −1 were calculated, in a supercell of 72 atoms whose images lie 10.8 Å apart. There, at one mean-value k-point, away from Γ, VASP relaxed nine defect structures with PBEsol, and then, with r²SCAN, the best at each charge that the defect held. A relaxation stops, often at its first step in the second functional, once it is predicted to gain under 4 meV more in the first or 8 meV in the second, and that gain is counted. One that runs out of steps may have up to 50 meV left. The size correction (after Kumagai and Oba) uses a static permittivity of 12.5 to 16.0 by axis. Of two sites it is on the one that is lowest at a charge of −1, by 0.08 eV in PBEsol. Its other charges were started only there, and on another site its levels may differ.", "Only the nearest neighbours are listed, so longer bonds may be left out.", "The remaining notes are on the crystal's structure and ground state.", "r²SCAN puts Cu's and Ag's filled d levels too high, so such a compound's gap is typically 0.8 to 1.5 eV too narrow, and can close."], "caution": "Some of these results are doubtful; see the notes after them.", "values": {"host_band_gap_eV": 1.66, "stable_charges": [0, -1], "further_charges_may_be_stable": true, "transition_levels": [{"charges": "0/-1", "above_valence_band_eV": null, "below_conduction_band_eV": null}], "formation_energy_with_fermi_level_at_valence_band_top_eV": {"0": null, "-1": 3.58}, "formation_energy_with_fermi_level_in_mid_gap_eV": 2.76, "growth_for_these_energies": {"chemical_potentials_from_elements_at_0_K_eV": {"N": -1.03, "O": -0.86}, "in_equilibrium_with": ["the phases into which the crystal would decompose, in its place", "elemental Ag", "N₂ gas at 1000 K and 1 bar", "solid AgPt₃O₆ from Alexandria", "solid PtAg₇ from Alexandria"]}}, "structure": {"cell": {"a": 6.244, "b": 3.091, "c": 6.358, "beta": 117.71}, "sites": [["Ag", "1a", 0, 0, 0], ["Ag", "1c", 0, 0, 0.5], ["Pt", "1d", 0.5, 0, 0], ["Pt", "1h", 0.5, 0.5, 0.5], ["O", "2m", 0.2666, 0, 0.3667], ["O", "2n", 0.4119, 0.5, 0.769]], "relaxed_in": "r²SCAN", "starting_structure": "a calculated one from the Materials Project"}, "ground_state": {"method": "r²SCAN", "program": "our DFT code", "energy_above_hull_meV_per_atom": 23, "magnetic_order": "none"}, "notes_on_the_results": {"notes": ["Aligned by the mean electrostatic potential, HSE06's valence-band top lies 0.74 eV below r²SCAN's, and its conduction-band bottom 0.33 eV above r²SCAN's, whose gap is 0.59 eV with the supercell's settings. These values leave out spin–orbit coupling, which hardly changes the ground state's gap. Unless it is said below, a deep level stays put while those edges move, so its depth changes by that edge's shift.", "The level (0/−1) isn't settled: at a charge of 0, the search for a trapped hole found only one that is spread over many atoms, whose depth this method can't give. It isn't known whether the defect can turn positive.", "At a charge of −1, it has 2 Pt at 2.01 Å and 2 Ag at 2.07 to 2.11 Å, where O had 2 Pt at 2.02 Å and 2 Ag at 2.14 to 2.19 Å.", "By these energies the crystal can't form from O₂ at 1000 K and 1 bar (−1.10 eV for O), so, of the growths that its competing phases allow, the one that needs the least of that gas is taken, whether or not it is the best. These energies put the crystal 23 meV per atom above its competing phases of other formulas, which is within the functional's error, so it is taken as level with them, which narrows the chemical potentials' range or fixes them.", "These further numbers aren't settled. A state at a charge of 0 isn't counted, since a carrier might trap itself more deeply. If it is counted, then by r²SCAN's own states, at +1, 0 and −1, (0/−1) lies 0.62 eV below the conduction-band bottom. The formation energy in mid-gap is then 2.54 eV, under the conditions of growth that favour the defect most.", "These numbers aren't settled, and are only for information. With the Fermi level at the valence-band top, the formation energy came out at 3.42 eV or less at a charge of 0. A bound isn't a run's energy, but that of the next charge with a weakly bound carrier added.", "With the Fermi level at the valence-band top, the formation energy is 3.47 eV at a charge of +1. By these runs that charge is never stable, and in a larger cell the defect may not keep it.", "The remaining notes are on the crystal's structure and ground state.", "Learned potentials relaxed some other structures of this formula and put them higher, and DFT didn't calculate them, so one may still be lower."]}, "run_times": {"this_property": ["Our DFT code, r²SCAN single point (8 atoms, 96 k-points): 9 s on 4 vCPUs (Intel Xeon Platinum 8488C).", "Our DFT code, HSE06 single point with band energies (8 atoms, 150 k-points, bands at 5 k-points): 88 s on 16 vCPUs (AMD EPYC).", "Our DFT code, r²SCAN single point with band energies (8 atoms, 192 k-points, bands at 4 k-points): 9 s on 4 vCPUs (Intel Xeon).", "Our DFT code, r²SCAN DFPT Γ-point phonons, permittivity and Born charges with their ground state (8 atoms, 200 k-points, further k-points of its own for the field's response): 5 s on one H100 GPU.", "pydefect, finite-size charge corrections, 9 runs: 2 s each on 4 vCPUs (AMD EPYC), summing to 18 s.", "Its runs, timed or not, include those on the perfect crystal, and any on an element, but not those behind its hull of competing phases."]}}